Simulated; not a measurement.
{"formula": "Zr2TiIn", "space_group": "C2/m", "property": "magnetocrystalline anisotropy and orbital moments", "method": {"name": "r²SCAN with spin–orbit coupling, in the projected form, by second variation, summed by tetrahedra", "program": "dft", "known_error": "On 20 ferromagnetic metals in our tests, given their measured structures and orders, it had the measured easy direction for 16 and the anisotropy constant within a factor of two for 10, but another order can reverse its sign. r²SCAN has no unique form for spins that can tilt. On 60 random magnets with small cells, in the DFT code but with smearing, older PAW data and coarser k-meshes, the spin–orbit part in its multicollinear form, which we trust less, differed from the projected form's by a median of 21%, and had the other sign for 6. In the projected form, second variation came within 10% of self-consistent runs for 56 of the 58 of those that had both."}, "notes": ["The anisotropy is for 0 K, and includes the dipolar energy. We haven't tested the orbital moments against measurements.", "The remaining notes are on the crystal's structure and ground state.", "r²SCAN can give a metal moments that are too large, or that the real one lacks, and can choose the wrong order."], "values": {"anisotropy_constant_MJ_per_m3": 0.13, "anisotropy_energy_meV_per_magnetic_atom": 0.072, "easy_axis": "b", "hard_axis": "[0.08 0 1]", "direction_is_clear_of_the_k_point_error": true, "orbital_moments_μB": {"spins along b": {"Zr": -0.002, "Ti": -0.034, "In": 0.002}, "spins along [1 0 0.03]": {"Zr": -0.003, "Ti": -0.03, "In": 0.0}}}, "structure": {"cell": {"a": 10.418, "b": 6.343, "c": 5.257, "beta": 99.5}, "sites": [["Zr", "8j", 0.1222, 0.2512, 0.2841], ["Ti", "4i", 0.1177, 0, 0.7909], ["In", "4i", 0.3618, 0, 0.2053]], "relaxed_in": "r²SCAN", "starting_structure": "a calculated one from the Alexandria database"}, "ground_state": {"method": "r²SCAN", "program": "dft", "energy_above_hull_meV_per_atom": 42, "magnetic_order": "antiferromagnetic"}, "notes_on_the_results": {"notes": ["In the calculated order, spins are opposed in all of the Ti–Ti pairs at 3.55 Å and in all at 3.59 Å. The real crystal's pattern can be another.", "Spin–orbit coupling is added to the collinear state by second variation. In r²SCAN the spin moments within atomic spheres are Zr ±0.08, Ti ±1.28 μB.", "The easiest direction is b. Spins along [1 0 0.03] cost 0.072 meV per magnetic atom more, and along [0.08 0 1], the hardest, 0.091. The barrier between the first two is K = 0.134 MJ/m³, to within about 0.032 from the k-points and how they are summed.", "In meV per magnetic atom, the energy along [1 0 0.03] less that along b is made of +0.070 from spin–orbit coupling in second variation with smearing, +0.001 from removing the smearing and +0.001 from the dipolar fields between the atoms (without a sample's shape). Half the change in each element's spin–orbit energy is Zr +0.008, Ti +0.014, In +0.047. That splits what two elements cause together equally between them, and would add up to the first part if second order were exact.", "Orbital moments are means over a site's atoms, projected on orthogonalised (Löwdin) atomic orbitals, in second variation, and positive where parallel to the atom's spin.", "The dipolar part is summed over the spin density of the run without spin–orbit coupling. It leaves out each atom's field on itself, taking an atom to be all the points that lie nearest to it.", "In its projected form, r²SCAN sees the spin density only along the direction that is being tested, so a tilt of the spins away from that direction has no exchange field.", "The finest k-mesh has 5,832 points. The directions' energies are summed on it by tetrahedra, which have no smearing but converge more slowly with the k-mesh. The density, the spin and orbital moments and the elements' shares have a Gaussian smearing of 0.1 eV. The PAW data and the cutoff, of 396 eV, are the defaults of the DFT code."]}, "run_times": {"this_property": ["r²SCAN single point (8 atoms, 216 k-points, spin-polarised): 49 s on 4 vCPUs (Intel Xeon).", "NumPy and SciPy, dipolar sum over the spin density: 4 s on 4 vCPUs (Intel Xeon).", "r²SCAN single point with force-theorem magnetic anisotropy, continued from the converged state, 2 runs (8 atoms, 216 k-points, spin-polarised): 5.9 min (1,728-point k-mesh for the non-self-consistent bands) and 19 min (5,832-point k-mesh for the non-self-consistent bands) on 4 vCPUs (Intel Xeon).", "Together these used 1.7 vCPU-hours."]}}